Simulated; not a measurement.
{"formula": "Y4Co7Si6", "space_group": "Im-3m", "property": "relaxed structure and formation energy", "method": {"name": "r²SCAN", "program": "dft", "known_error": "On magnetic metals in our tests, it missed measured formation enthalpies by 0.08 eV per atom and volumes by 2% on average. Its competing phases and elements may have used any of our builds. Put on one zero, their energies agreed within 0.13 meV per atom in nine of ten, but about one magnetic run in fifty ended in another state."}, "notes": ["The hull is built from a list of measured and predicted phases of these elements, in the same method. Most of those were relaxed by a learned potential and then loosely by DFT, which in a few left the potential's cell as it was.", "In our tests the cohesive energies of 22 transition metals missed by 0.4 eV per atom on average, and a compound carries its elements' errors in proportion.", "The states at the Fermi level are averaged over about 0.1 eV.", "A label such as Co1 counts that element's sites, in the structure's order.", "The formation energy is relative to hcp Y (ferromagnetic in r²SCAN, unlike the real metal; the moments lower that metal by about 40 meV per Y atom), ferromagnetic fcc Co (lower in r²SCAN than its usual form) and diamond Si.", "Our list of phases has no other structure of this formula, so none was compared.", "r²SCAN puts the magnetic metals Cr, Fe and Co too low in energy beside many of their compounds, so one that has been made can seem unstable, most of all where that element is among its competing phases. In our tests, the formation energies of CoSb, Co₂P, Zr₂Co, HfCo₂, FeGe, FeSi and Cr₃Si lay about 0.1 to 0.2 eV per atom above measured ones, but those of Pt's alloys with Cr or Fe (CrPt₃, FePt, FePt₃ and Fe₃Pt) lay about as far below.", "r²SCAN can give a metal moments that are too large, or that the real one lacks, and can choose the wrong order."], "values": {"formation_energy_eV_per_atom": -0.561, "energy_above_hull_meV_per_atom": 136, "cohesive_energy_eV_per_atom": 5.12, "band_gap_eV": 0.0, "states_at_fermi_level_per_eV_per_atom": 0.61, "unenhanced_sommerfeld_coefficient_mJ_per_K2_per_mol_of_atoms": 1.44, "density_g_per_cm3": 6.07, "volume_Å3_per_atom": 15.08, "magnetic_order": "ferromagnetic", "kind_of_order_is_decided_in_this_method": true, "net_moment_μB_per_formula_unit": 0.49, "dimensions_of_bonding": 3, "is_polar": false, "nearest_neighbours_Å": {"Co–Si": 2.36, "Y–Co": 2.83}, "neighbours": {"Y": "8 Co (6 at 2.83 and 2 at 3.47 Å) and 6 Si at 2.93 Å", "Co1": "6 Si at 2.76 Å and 8 Y at 3.47 Å", "Co2": "4 Si at 2.36 Å, 4 Co at 2.83 Å and 4 Y at 2.83 Å", "Si": "5 Co (4 at 2.36 and 1 at 2.76 Å), 1 Si at 2.49 Å and 4 Y at 2.93 Å"}, "lowest_mixture_of_other_formulas": [{"formula": "YCo2Si2", "space_group": "I4/mmm", "share_of_atoms": 0.615, "formation_energy_eV_per_atom": -0.76, "structure_is_from": "the Materials Project"}, {"formula": "YCoSi", "space_group": "P4/nmm", "share_of_atoms": 0.321, "formation_energy_eV_per_atom": -0.702, "structure_is_by_analogy": true}, {"formula": "YCo11", "space_group": "I4_1/amd", "share_of_atoms": 0.064, "formation_energy_eV_per_atom": -0.06, "structure_is_from": "our own calculations"}], "energy_above_that_mixture_meV_per_atom": 136}, "structure": {"cell": {"a": 8.004}, "sites": [["Y", "8c", 0.25, 0.25, 0.25], ["Co", "2a", 0, 0, 0], ["Co", "12d", 0.25, 0, 0.5], ["Si", "12e", 0.3443, 0, 0]], "relaxed_in": "r²SCAN", "before_relaxation": {"source": "a guess, made by putting other elements into a known structure and scaling its cell", "space_group": "Im-3m", "cell": {"a": 7.997}, "sites": [["Y", "8c", 0.25, 0.25, 0.25], ["Co", "2a", 0, 0, 0], ["Co", "12d", 0.25, 0, 0.5], ["Si", "12e", 0.3181, 0, 0]]}}, "notes_on_the_results": {"notes": ["DFT reaches this structure both by itself and after a learned potential has taken the relaxation's first steps. No distortion of lower symmetry was looked for, except any that an order of spins or orbitals brings, so the crystal may be unstable against one."]}, "run_times": {"relaxation_and_ground_state": ["The learned potential PET-OMat, first guess at the structure, which DFT may not use (17 atoms): 8 s on 4 vCPUs (AMD EPYC).", "r²SCAN single point, 6 runs (17 atoms): from 7 s (5×5×5 k-mesh, light settings) to 19 s (256 k-points, spin-polarised, light settings) on 4 vCPUs, summing to 90 s.", "r²SCAN single point, 7 runs (spin-polarised): from 8 s (17 atoms, 7×7×7 k-mesh) to 4.6 min (68 atoms, 128 k-points) on 16 vCPUs (AMD EPYC), summing to 7.9 min.", "r²SCAN relaxation, 2 runs (17 atoms, spin-polarised): 13 s (6×6×6 k-mesh, 5 steps) and 15 s (4×4×4 k-mesh, 7 steps) on 16 vCPUs (AMD EPYC).", "r²SCAN single point with band energies, 2 runs (17 atoms, 8×8×8 k-mesh, spin-polarised): 18 s (bands at 21 k-points) and 19 s (bands at 50 k-points) on 16 vCPUs (AMD EPYC).", "Together these used 2.5 vCPU-hours."]}}